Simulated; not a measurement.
{"formula": "GaTe", "space_group": "P6_3/mmc", "property": "point defect", "of": {"defect": "Se on Te's site"}, "method": {"name": "HSE06 supercell at one k-point, with the atoms held where r²SCAN+rVV10 left them after a search in PBEsol, and corrected for its size", "program": "VASP 6.6.1, with our DFT code for the band gap and the permittivities, and pydefect 0.10.1 for the correction", "known_error": "This sort of defect wasn't checked systematically, but donors' levels deeper than 0.1 eV were 0.3 eV from measured ones on average, and anion vacancies' 0.5 eV."}, "notes": ["Charges from +2 to −2 were calculated, in a supercell of 56 atoms whose images lie 10.8 Å apart. There, at one mean-value k-point, away from Γ, VASP relaxed 13 defect structures with PBEsol, and then, with r²SCAN+rVV10, the best at each charge that the defect held. A relaxation stops, often at its first step in the second functional, once it is predicted to gain under 4 meV more in the first or 8 meV in the second, and that gain is counted. One that runs out of steps may have up to 50 meV left. The size correction (after Kumagai and Oba) uses a static permittivity of 7.1 to 11.5 by axis.", "An electron that might trap itself beside it wasn't sought. Only the nearest neighbours are listed, so longer bonds may be left out.", "The remaining notes are on the crystal's structure and ground state.", "Without spin–orbit coupling, a narrow gap in r²SCAN+rVV10 of a compound of Sb, Te, Hg or Tl can be too wide as well as too narrow."], "structure": {"cell": {"a": 4.068, "c": 16.986}, "sites": [["Ga", "4f", "1/3", "2/3", 0.1786], ["Te", "4f", "1/3", "2/3", 0.6044]], "relaxed_in": "r²SCAN+rVV10", "starting_structure": "a calculated one from the Materials Project"}, "values": {"host_band_gap_eV": 0.89, "stable_charges": [0], "transition_levels": []}, "ground_state": {"method": "r²SCAN+rVV10", "program": "our DFT code", "energy_above_hull_meV_per_atom": 0, "magnetic_order": "none"}, "notes_on_the_results": {"notes": ["VASP then ran HSE06 on one of the defect's structures and on the perfect cell, with the atoms held. Those are the states that were stable in r²SCAN or might become so, and the hybrid hasn't tested any other charge. The valence-band top is the perfect cell's highest level, moved by r²SCAN's step from its k-point to the true top, and the gap of 0.9 eV is HSE06's by our DFT code. These values leave out spin–orbit coupling, which narrows the ground state's gap by 0.09 eV.", "The defect is neutral at every Fermi level, with no level found in the gap. No positive state was found to be stable in the gap. No negative state was found to be stable in the gap.", "Counting from the valence-band top, the study from r²SCAN+rVV10's energies, in the same gap, has no level in the gap.", "At a charge of 0, it has 3 Ga at 2.50 Å, where Te had 3 Ga at 2.66 Å."]}, "run_times": {"this_property": ["Our DFT code, r²SCAN single point, 2 runs (8 atoms): 8 s (72 k-points) and 10 s (243 k-points) on 4 vCPUs (AMD EPYC).", "Our DFT code, r²SCAN single point with band energies, 4 runs (8 atoms): from 7 s (98 k-points, bands at 4 k-points) to 18 s (128 k-points, bands at 79 k-points) on 4 vCPUs (AMD EPYC), summing to 44 s.", "Our DFT code, HSE06 single point with band energies (8 atoms, 98 k-points, bands at 1 k-point): 41 s on 16 vCPUs (AMD EPYC).", "Our DFT code, r²SCAN DFPT Γ-point phonons, permittivity and Born charges with their ground state (8 atoms, 128 k-points, 432-point k-mesh for the density and further k-points of its own for the field's response): 47 s on 16 vCPUs (AMD EPYC).", "pydefect, finite-size charge corrections, 13 runs: 2 to 3 s each on 4 vCPUs (Intel Xeon), summing to 27 s.", "Its runs, timed or not, include those on the perfect crystal, and the semilocal search for the defect's structures."]}}